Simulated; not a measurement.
{"material": "amorphous Ca₀.₉Pr₀.₁O₁.₀₅ on GaN", "family": "amorphous insulators on GaN and silicon carbide", "design": {"channel": "GaN", "host": "Ca", "guest": "Pr", "share": 0.1, "nitrogen": 0}, "what": "one cell of amorphous Ca₀.₉Pr₀.₁O₁.₀₅", "formula": "Ca50Pr6O59", "method": "Quenched from the melt with the learned potential PET-MAD, which also gave the vibrations, and relaxed with its cell in r²SCAN (our DFT code). The gap with vibrations is from one snapshot, so its difference from the gap at rest is noisy. A gap is at Γ. It passes over one filled level for every 20 anions, and up to as many empty ones that are spread over fewer than ten atoms. Our DFT code is version 0.2.0, and VASP is version 6.6.1, in our patched build r10. PET-MAD gives forces in two ways, as the gradient of its energy and by a quicker direct prediction, which needn't agree with it. This cell was quenched with the gradient, and the glasses in the method's own check against measurements with the direct forces. The optical permittivity is from r²SCAN in VASP.", "check_against_measurements": {"summary": "Barriers for holes were compared with 18 photoemission values from three groups, mostly of simple oxides on GaN. A change of insulator within one group's values was 0.63 eV off, against 1.03 eV for predicting no change, but among the metal oxides alone it was hardly better than predicting no change. Barriers for electrons failed the same check (1.6 eV off, no better than no change), and oxynitrides, the interface's own dipole and the other properties are unchecked.", "properties": {"barrier for holes": {"bar": "missed, with an error in a change of 0.63 eV, where 0.5 was allowed and predicting no change gives 1.03", "least_change_taken_as_resolved": "0.65 eV"}}, "failed": {"barrier for electrons": "an error in a change of 1.63 eV, against a bar of 0.50 and 1.60 for predicting no change"}}, "known_limit": "Against 12 measured cases on GaN and SiC, ten of this method's conduction edges were within about 0.8 eV, as often high as low. MgO's was about 3 eV too low, and that of an oxide of Al and Ti 1.5 eV too high. So a change in the barrier for electrons between insulators was no better than predicting none. Where our DFT code holds a lanthanide's 4f shell in the core, it uses pslibrary's PAW files with an added f projector. That projector was set by agreement with VASP, so a repeat in VASP isn't wholly independent.", "caveats": ["The learned potential treated Pr as La. DFT has Pr with its 4f shell in the core, so the edges leave out any 4f levels.", "By our own rule, a cell is partly crystallised if its cations' strongest Bragg peak is over half a perfect crystal's. Glassy ones have 0.15 to 0.4 of it, and some lie between.", "The hybrid's gaps of these glasses can miss those of real films by about 2 eV either way. Silica's is 9.9 eV against a measured 8.9 (Afanas'ev and Stesmans, 2000), and MgO's barriers on GaN are 2.3 eV for holes and 0.1 for electrons, against a measured 1.2 and 2.8 (Supardan and colleagues, 2019)."], "quench_ps": 14.1, "partly_crystallised": false, "density_g_cm3": 3.457, "optical_permittivity_zz": 3.486, "gap_ev": {"r2scan": 3.401, "hse06": 4.317, "dielectric_dependent_pbe0": 5.352, "dielectric_dependent_pbe0_with_vibrations": 5.079}, "cations": {"Ca": {"anions_around": 5.12, "median_bond_angstrom": 2.344}, "Pr": {"anions_around": 5.833, "median_bond_angstrom": 2.43}}, "largest_force_left_ev_angstrom": 0.041, "structure_from_learned_potential": {"lattice_angstrom": [[12.24, 0.0, 0.0], [0.0, 12.24, 0.0], [0.0, 0.0, 12.24]], "sites_fractional": [["O", 0.9287, 0.1868, 0.1793], ["Ca", 0.2129, 0.0001, 0.4026], ["Ca", 0.2029, 0.3536, 0.7115], ["O", 0.6656, 0.3497, 0.792], ["Ca", 0.1796, 0.6071, 0.4569], ["O", 0.1773, 0.8035, 0.4142], ["Ca", 0.2943, 0.0999, 0.6073], ["Ca", 0.5435, 0.6287, 0.373], ["O", 0.1686, 0.4334, 0.5403], ["O", 0.1248, 0.6912, 0.6175], ["O", 0.4218, 0.2521, 0.3026], ["O", 0.8543, 0.1058, 0.6553], ["O", 0.4916, 0.7583, 0.2329], ["O", 0.6543, 0.9827, 0.4702], ["O", 0.3688, 0.9217, 0.7245], ["Ca", 0.1774, 0.7329, 0.0566], ["Ca", 0.5079, 0.6463, 0.0869], ["O", 0.3273, 0.6318, 0.0217], ["Pr", 0.5373, 0.9804, 0.6341], ["Ca", 0.1771, 0.6425, 0.7841], ["Ca", 0.6032, 0.8814, 0.3196], ["Ca", 0.0437, 0.8347, 0.5388], ["Ca", 0.5685, 0.3526, 0.421], ["Ca", 0.372, 0.7886, 0.8592], ["Ca", 0.8167, 0.2958, 0.2987], ["Pr", 0.2236, 0.4766, 0.0857], ["Ca", 0.339, 0.7898, 0.3351], ["Ca", 0.1845, 0.9656, 0.7824], ["Ca", 0.6723, 0.4884, 0.8944], ["Ca", 0.7234, 0.4994, 0.1457], ["O", 0.7033, 0.6679, 0.0605], ["O", 0.0054, 0.9034, 0.0969], ["Pr", 0.3117, 0.2044, 0.9161], ["O", 0.9982, 0.9728, 0.4091], ["O", 0.1334, 0.1499, 0.9806], ["Ca", 0.677, 0.8608, 0.0652], ["O", 0.2024, 0.1603, 0.755], ["O", 0.3401, 0.02, 0.0016], ["O", 0.8747, 0.5107, 0.5553], ["Ca", 0.8594, 0.6392, 0.9452], ["O", 0.6913, 0.7405, 0.3971], ["Ca", 0.0135, 0.4552, 0.8872], ["O", 0.2405, 0.8491, 0.1815], ["O", 0.692, 0.0355, 0.0051], ["Ca", 0.0214, 0.1327, 0.3292], ["O", 0.8697, 0.7711, 0.5529], ["O", 0.7366, 0.6157, 0.7694], ["O", 0.38, 0.332, 0.7878], ["Ca", 0.9911, 0.3751, 0.5444], ["Ca", 0.0712, 0.8446, 0.2746], ["Ca", 0.3837, 0.498, 0.8732], ["Ca", 0.0274, 0.1632, 0.8362], ["O", 0.468, 0.1413, 0.5694], ["O", 0.8469, 0.4756, 0.2735], ["O", 0.6673, 0.8681, 0.7206], ["Ca", 0.5292, 0.2715, 0.6825], ["O", 0.1875, 0.8116, 0.8917], ["Ca", 0.3627, 0.1337, 0.1703], ["Ca", 0.6935, 0.7357, 0.5877], ["O", 0.1839, 0.098, 0.2315], ["O", 0.3631, 0.6613, 0.4654], ["Ca", 0.7495, 0.1504, 0.4998], ["Ca", 0.935, 0.6407, 0.6652], ["O", 0.1618, 0.9648, 0.598], ["Pr", 0.5041, 0.3495, 0.1407], ["Ca", 0.6447, 0.1186, 0.1711], ["Ca", 0.4241, 0.5506, 0.5957], ["Pr", 0.2752, 0.3372, 0.4106], ["O", 0.5976, 0.1006, 0.7826], ["O", 0.5702, 0.4844, 0.2601], ["O", 0.1805, 0.4997, 0.2726], ["O", 0.5972, 0.5735, 0.5421], ["Ca", 0.7123, 0.4741, 0.6344], ["O", 0.5008, 0.0118, 0.219], ["Ca", 0.4098, 0.8853, 0.1182], ["O", 0.0486, 0.4018, 0.0698], ["Ca", 0.0208, 0.0967, 0.5718], ["O", 0.8325, 0.4656, 0.9739], ["O", 0.3709, 0.6389, 0.7543], ["Ca", 0.8247, 0.8816, 0.4066], ["O", 0.9215, 0.229, 0.4456], ["O", 0.6823, 0.3062, 0.5664], ["O", 0.6985, 0.3036, 0.1106], ["Ca", 0.8187, 0.2702, 0.728], ["O", 0.5221, 0.4813, 0.0029], ["Ca", 0.501, 0.0991, 0.3939], ["O", 0.9474, 0.715, 0.3073], ["O", 0.6608, 0.2041, 0.3392], ["Ca", 0.8754, 0.7694, 0.1526], ["O", 0.1969, 0.4676, 0.8714], ["Ca", 0.5167, 0.0208, 0.9299], ["Pr", 0.7961, 0.999, 0.8027], ["O", 0.0004, 0.6355, 0.8328], ["O", 0.2965, 0.3066, 0.0881], ["O", 0.8491, 0.1848, 0.8993], ["O", 0.0054, 0.6634, 0.0718], ["Ca", 0.8734, 0.3059, 0.0429], ["Ca", 0.6597, 0.7541, 0.8542], ["Ca", 0.6585, 0.2177, 0.9279], ["Ca", 0.1115, 0.2399, 0.1279], ["O", 0.7678, 0.9226, 0.2135], ["Ca", 0.8751, 0.0322, 0.0843], ["O", 0.3803, 0.9423, 0.4534], ["O", 0.1797, 0.1744, 0.4753], ["Ca", 0.294, 0.8138, 0.5785], ["O", 0.0029, 0.3296, 0.7327], ["O", 0.4985, 0.1886, 0.0284], ["Ca", 0.8316, 0.6129, 0.4065], ["Ca", 0.9997, 0.8272, 0.914], ["Ca", 0.1672, 0.9923, 0.0727], ["O", 0.414, 0.3832, 0.5177], ["O", 0.5183, 0.8264, 0.9702], ["Ca", 0.0028, 0.5399, 0.2097], ["O", 0.8133, 0.8345, 0.9347], ["O", 0.9963, 0.9796, 0.8158]]}, "structure_after_r2scan": {"lattice_angstrom": [[12.2, -0.107, 0.006], [-0.107, 12.286, -0.17], [0.006, -0.17, 12.158]], "sites_fractional": [["O", 0.93, 0.1888, 0.1834], ["Ca", 0.2061, 0.9988, 0.3979], ["Ca", 0.2051, 0.3525, 0.7147], ["O", 0.6661, 0.3512, 0.7928], ["Ca", 0.1828, 0.6065, 0.4593], ["O", 0.1765, 0.8002, 0.4075], ["Ca", 0.2926, 0.1034, 0.6001], ["Ca", 0.5439, 0.6269, 0.3708], ["O", 0.172, 0.4384, 0.5464], ["O", 0.1281, 0.7003, 0.6161], ["O", 0.4246, 0.2494, 0.3013], ["O", 0.8496, 0.1046, 0.6555], ["O", 0.4899, 0.7548, 0.2318], ["O", 0.6496, 0.9646, 0.4763], ["O", 0.3665, 0.925, 0.7201], ["Ca", 0.1725, 0.7286, 0.0482], ["Ca", 0.5096, 0.6508, 0.0806], ["O", 0.3245, 0.6289, 0.0292], ["Pr", 0.5313, 0.9886, 0.639], ["Ca", 0.1758, 0.6429, 0.7786], ["Ca", 0.6092, 0.8787, 0.3086], ["Ca", 0.04, 0.8297, 0.5285], ["Ca", 0.5644, 0.3407, 0.4181], ["Ca", 0.37, 0.7987, 0.8545], ["Ca", 0.8164, 0.2939, 0.3086], ["Pr", 0.2261, 0.4717, 0.0854], ["Ca", 0.3399, 0.7919, 0.3327], ["Ca", 0.1801, 0.9682, 0.7777], ["Ca", 0.6756, 0.4851, 0.9038], ["Ca", 0.7235, 0.4978, 0.1558], ["O", 0.7089, 0.6675, 0.0719], ["O", 0.0043, 0.8977, 0.0921], ["Pr", 0.3173, 0.198, 0.9147], ["O", 0.0015, 0.9748, 0.4037], ["O", 0.1388, 0.1456, 0.979], ["Ca", 0.6849, 0.8579, 0.0544], ["O", 0.2024, 0.16, 0.7526], ["O", 0.3432, 0.0121, 0.9944], ["O", 0.8766, 0.5128, 0.564], ["Ca", 0.8581, 0.6392, 0.9502], ["O", 0.6974, 0.7373, 0.3763], ["Ca", 0.0126, 0.4573, 0.8898], ["O", 0.2404, 0.8479, 0.1759], ["O", 0.6994, 0.0345, 0.0011], ["Ca", 0.0255, 0.1381, 0.3328], ["O", 0.8632, 0.7734, 0.5545], ["O", 0.7483, 0.6055, 0.7843], ["O", 0.38, 0.331, 0.7931], ["Ca", 0.9937, 0.3799, 0.5498], ["Ca", 0.0725, 0.84, 0.2652], ["Ca", 0.3824, 0.5007, 0.875], ["Ca", 0.0275, 0.1667, 0.8384], ["O", 0.47, 0.1476, 0.5645], ["O", 0.8499, 0.4729, 0.281], ["O", 0.6607, 0.8768, 0.721], ["Ca", 0.5283, 0.2778, 0.6826], ["O", 0.1861, 0.8154, 0.8884], ["Ca", 0.3634, 0.1289, 0.1688], ["Ca", 0.6831, 0.772, 0.5626], ["O", 0.1836, 0.0958, 0.2274], ["O", 0.3649, 0.6673, 0.4644], ["Ca", 0.7461, 0.146, 0.5031], ["Ca", 0.9163, 0.6501, 0.6779], ["O", 0.157, 0.9672, 0.5928], ["Pr", 0.5025, 0.349, 0.1395], ["Ca", 0.6422, 0.1212, 0.1663], ["Ca", 0.4278, 0.5625, 0.5951], ["Pr", 0.275, 0.3401, 0.4113], ["O", 0.5872, 0.107, 0.7852], ["O", 0.5745, 0.4733, 0.2723], ["O", 0.1831, 0.477, 0.2806], ["O", 0.6031, 0.5988, 0.5496], ["Ca", 0.7089, 0.4824, 0.6351], ["O", 0.5015, 0.0068, 0.214], ["Ca", 0.4091, 0.8791, 0.1135], ["O", 0.0504, 0.3969, 0.0691], ["Ca", 0.0173, 0.0973, 0.5735], ["O", 0.8354, 0.4658, 0.9847], ["O", 0.3729, 0.6407, 0.7589], ["Ca", 0.8338, 0.8792, 0.397], ["O", 0.9203, 0.2282, 0.452], ["O", 0.6839, 0.3095, 0.5639], ["O", 0.695, 0.3047, 0.1126], ["Ca", 0.8197, 0.2735, 0.7254], ["O", 0.5205, 0.4816, 0.0069], ["Ca", 0.4975, 0.0908, 0.3914], ["O", 0.9437, 0.7258, 0.3233], ["O", 0.6636, 0.1899, 0.3409], ["Ca", 0.8667, 0.7556, 0.1655], ["O", 0.1958, 0.4718, 0.8733], ["Ca", 0.5213, 0.0173, 0.9325], ["Pr", 0.7952, 0.0024, 0.808], ["O", 0.0026, 0.639, 0.8386], ["O", 0.3033, 0.3057, 0.0836], ["O", 0.8472, 0.1907, 0.8957], ["O", 0.0066, 0.657, 0.0887], ["Ca", 0.8727, 0.3049, 0.0476], ["Ca", 0.6557, 0.7489, 0.836], ["Ca", 0.6582, 0.2205, 0.9257], ["Ca", 0.115, 0.2376, 0.1279], ["O", 0.7722, 0.919, 0.2109], ["Ca", 0.8785, 0.0269, 0.0952], ["O", 0.374, 0.9483, 0.452], ["O", 0.1794, 0.1787, 0.4709], ["Ca", 0.2872, 0.8208, 0.573], ["O", 0.006, 0.3291, 0.7343], ["O", 0.501, 0.1831, 0.0312], ["Ca", 0.8312, 0.6137, 0.4158], ["Ca", 0.9957, 0.8309, 0.9091], ["Ca", 0.1683, 0.9869, 0.0656], ["O", 0.4192, 0.3929, 0.5198], ["O", 0.522, 0.8196, 0.967], ["Ca", 0.0062, 0.5263, 0.2121], ["O", 0.8094, 0.829, 0.9192], ["O", 0.9929, 0.9835, 0.8172]]}, "run_times": ["r²SCAN and HSE06 on the channel's crystal in our DFT code (4 atoms): 11 s on 16 vCPUs (Intel Xeon).", "melt and quench of the insulator on the channel with PET-MAD, 10 runs (292 atoms): 1,113 to 1,655 s each on 16 vCPUs (AMD EPYC).", "r²SCAN relaxation of the stack in our DFT code, 10 runs (382 atoms): 579 to 1,709 s each on 16 vCPUs (Intel Xeon).", "melt, quench and vibrations of the glass with PET-MAD, on its energy's gradient, 6 runs (115 atoms): 2,747 to 2,853 s each on 4 vCPUs (AMD EPYC).", "r²SCAN relaxation of the glass in our DFT code, 6 runs (115 atoms): 248 to 615 s each on 16 vCPUs (AMD EPYC, Intel Xeon).", "levels of the glass in our DFT code, once with HSE06 and twice with dielectric-dependent PBE0, 6 runs (115 atoms): 526 to 1,314 s each on 16 vCPUs (Intel Xeon)."]}